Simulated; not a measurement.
{"formula": "Rb4Ce3HfSe8", "space_group": "R-3m", "property": "Bader charges", "method": {"name": "r²SCAN+rVV10, with Bader's analysis of the density", "program": "our DFT code", "known_error": "In our tests on over 100 crystals, our DFT code's and VASP's mean charges of an element differed by 0.01 e in the median, and by about 0.3 e at most, in perchlorates, where our DFT code's match a calculation with all the electrons."}, "notes": ["A Bader charge is not an oxidation state: in a salt it's usually smaller, and in an alloy it also counts how the atoms share the space.", "Our own script averages the atoms' charges, and gives any maximum of the density on a bond between two like atoms of a non-metal or metalloid to those atoms.", "Electrons between the atoms, as in an electride, count as an atom's unless the density has a maximum there.", "The values leave out spin–orbit coupling.", "The remaining notes are on the crystal's structure and ground state.", "r²SCAN leaves the 4f electron of trivalent Ce at the Fermi level, which can make an insulator a metal. A partly filled 4f shell has several states in r²SCAN, and a calculation can end in one that is up to 0.1 eV per atom above the lowest.", "r²SCAN+rVV10 can give a metal moments that are too large, or that the real one lacks, and can choose the wrong order."], "caution": "The crystal's structure or ground state is in some doubt; see the notes after the results.", "values": {"mean_charges_e": {"Rb": 0.78, "Ce": 1.76, "Hf": 2.03, "Se": -1.3}, "mean_basin_volumes_Å3": {"Rb": 28.5, "Ce": 21.8, "Hf": 14.8, "Se": 38.0}}, "structure": {"cell": {"a": 8.531, "c": 23.717}, "sites": [["Rb", "3a", 0, 0, 0], ["Rb", "9e", 0.5, 0, 0], ["Ce", "9d", 0.5, 0, 0.5], ["Hf", "3b", 0, 0, 0.5], ["Se", "6c", 0, 0, 0.2365], ["Se", "18h", 0.1538, 0.8462, 0.5656]], "relaxed_in": "r²SCAN+rVV10", "starting_structure": "a calculated one from the Alexandria database"}, "ground_state": {"method": "r²SCAN+rVV10", "program": "our DFT code", "energy_above_hull_meV_per_atom": 46, "magnetic_order": "ferromagnetic", "kind_of_order_is_decided_in_this_method": false}, "notes_on_the_results": {"notes": ["The remaining notes are on the crystal's structure and ground state.", "The magnetic order is undecided, since the lowest states are too close to rank with confidence."]}, "run_times": {"this_property": ["Our DFT code, r²SCAN+rVV10 single point with Bader charges (16 atoms, 8×8×8 k-mesh, spin-polarised): 5.7 min on 16 vCPUs (Intel Xeon)."]}}